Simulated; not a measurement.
{"formula": "Li2PbNpCl8", "space_group": "P-1", "property": "relaxed structure and formation energy", "method": {"name": "r²SCAN+rVV10", "program": "dft", "known_error": "On compounds of Pa to Cm in our tests, with or without rVV10, it missed over 50 measured formation enthalpies by 0.07 to 0.08 eV per atom and 147 volumes by 2.2% on average."}, "notes": ["A learned potential took the relaxation's first steps, and DFT finished it. No distortion of lower symmetry was looked for, except any that an order of spins or orbitals brings, so the crystal may be unstable against one.", "The values with spin–orbit coupling rest on a further run, with no atom moved and the spins started along c. All the others leave it out. With Pa to Cm we haven't tested the coupling's effect on the formation energy against measurement, and it can differ much between functionals and between programs.", "The hull is built from a list of measured and predicted phases of these elements, in the same method. Most of those were relaxed by a learned potential and then loosely by DFT, which in a few left the potential's cell as it was.", "In our tests the cohesive energies of Th to Cm missed by up to 1 eV per atom.", "Without spin–orbit coupling, which lowers free atoms of Tl, Pb, Bi and Po, the cohesive energy is too high.", "A label such as Cl1 counts that element's sites, in the structure's order.", "The formation energy is relative to bcc Li, fcc Pb, α-Np and Cl₂ molecules.", "Our list of phases has no other structure of this formula, so none was compared.", "A partly filled 5f shell has several states in r²SCAN, and a calculation can end in one that is up to 0.1 eV per atom above the lowest, with another gap and another ranking of the magnetic orders.", "The moments on neptunium are the spins alone, without the orbital moment, which opposes the spin and is usually as large or larger. The real moments on neptunium, and their order, may be quite different, or they may vanish.", "Neptunium has no stable isotope, so this crystal is radioactive.", "r²SCAN+rVV10 can choose the wrong magnetic order, or give one to a crystal that really has none."], "caution": "Some of these results are doubtful; see the notes after them.", "structure": {"cell": {"a": 6.306, "b": 6.516, "c": 8.456, "alpha": 71.61, "beta": 90.32, "gamma": 79.43}, "sites": [["Li", "2i", 0.4598, 0.3569, 0.1761], ["Pb", "1a", 0, 0, 0], ["Np", "1b", 0, 0, 0.5], ["Cl", "2i", 0.1215, 0.2331, 0.6701], ["Cl", "2i", 0.1009, 0.2633, 0.2089], ["Cl", "2i", 0.3789, 0.7528, 0.5489], ["Cl", "2i", 0.4198, 0.7363, 0.0574]], "relaxed_in": "r²SCAN+rVV10", "before_relaxation": {"source": "a calculated one from the Alexandria database", "space_group": "P-1", "cell": {"a": 6.606, "b": 6.936, "c": 8.59, "alpha": 72.11, "beta": 89.77, "gamma": 79.28}, "sites": [["Li", "2i", 0.4605, 0.3596, 0.1742], ["Pb", "1a", 0, 0, 0], ["Np", "1b", 0, 0, 0.5], ["Cl", "2i", 0.1209, 0.2142, 0.6714], ["Cl", "2i", 0.1326, 0.224, 0.2185], ["Cl", "2i", 0.3532, 0.7498, 0.5638], ["Cl", "2i", 0.3892, 0.7231, 0.0522]]}}, "values": {"formation_energy_eV_per_atom": -1.944, "energy_above_hull_meV_per_atom": 47, "cohesive_energy_eV_per_atom": 3.76, "band_gap_eV": 1.61, "gap_is_direct": true, "least_direct_gap_eV": 1.61, "density_g_per_cm3": 3.81, "volume_Å3_per_atom": 26.95, "magnetic_order": "ferromagnetic", "kind_of_order_is_decided_in_this_method": false, "net_moment_μB_per_formula_unit": 3.0, "formation_energy_with_spin_orbit_eV_per_atom": -1.915, "band_gap_with_spin_orbit_eV": 1.54, "dimensions_of_bonding": 3, "is_polar": false, "nearest_neighbours_Å": {"Li–Cl": 2.32, "Np–Cl": 2.58, "Pb–Cl": 2.83}, "neighbours": {"Li": "4 Cl at 2.32 to 2.44 Å [LiCl₄, with angles of 97 to 131°]", "Pb": "6 Cl (2 at 2.83, 2 at 2.91 and 2 at 2.96 Å) [PbCl₆ octahedron, angles 76 to 104°]", "Np": "6 Cl (2 at 2.58, 2 at 2.60 and 2 at 2.68 Å) [NpCl₆ octahedron, angles 86 to 94°]", "Cl1": "1 Np at 2.60 Å and 1 Pb at 2.91 Å", "Cl2": "1 Li at 2.44 Å, 1 Np at 2.68 Å and 1 Pb at 2.96 Å", "Cl3": "1 Li at 2.37 Å and 1 Np at 2.58 Å", "Cl4": "2 Li at 2.32 and 2.33 Å (83° apart) and 1 Pb at 2.83 Å"}, "shortest_distances_of_other_pairs_Å": {"Li–Li": 3.08}, "lowest_mixture_of_other_formulas": [{"formula": "Li2NpCl6", "space_group": "P-31m", "share_of_atoms": 0.75, "formation_energy_eV_per_atom": -2.167, "structure_is_by_analogy": true}, {"formula": "PbCl2", "space_group": "Pnma", "share_of_atoms": 0.25, "formation_energy_eV_per_atom": -1.464, "structure_is_from": "the Materials Project"}], "energy_above_that_mixture_meV_per_atom": 47}, "notes_on_the_results": {"notes": ["The lowest orders that were compared lie within 1 meV per magnetic atom of each other, so in this method the crystal would order only below about 10 K, if at all, unless other pairs of spins couple more strongly.", "Through its 4 Cl, Li shares an edge with 1 Li, and corners with 3 Pb and 2 Np. Through its 6 Cl, Pb shares edges with 2 Np, and corners with 6 Li. Through its 6 Cl, Np shares edges with 2 Pb, and corners with 4 Li.", "The magnetic order is undecided, since the lowest states are too close to rank with confidence.", "The gap depends on the order: in r²SCAN+rVV10 and on the same k-points, another state, with opposed spins and no net moment, has a gap that is 0.10 eV wider.", "The band gap is direct, at the zone-boundary point k = (0.5, 0, −0.5). Both edges of the gap belong to the majority spin. The conduction bands are as low at the zone-boundary point k = (0.5, 0.5, 0), to within 0.01 eV. r²SCAN puts the filled 5f levels of neptunium too high and the empty ones too low, so the real gap may be much wider than r²SCAN's, as it was by 1.5 to 2 eV in our tests of three dioxides. Here k is in the reciprocal axes of the conventional cell."]}, "run_times": {"relaxation_and_ground_state": ["The learned potential PET-OMat, first guess at the structure, which DFT may not use (12 atoms): 8 s on 4 vCPUs (AMD EPYC).", "r²SCAN+rVV10 single point, 11 runs (spin-polarised): from 51 s (24 atoms, 12 k-points, light settings) to 13 min (24 atoms, 72 k-points) on 16 vCPUs, summing to 31 min.", "r²SCAN+rVV10 single point, 7 runs (12 atoms, 24 k-points, light settings): from 55 s to 2.1 min (spin-polarised) on 4 vCPUs (Intel Xeon), summing to 11 min.", "r²SCAN+rVV10 relaxation (12 atoms, 36 k-points, spin-polarised, 8 steps): 4.2 min on 16 vCPUs (Intel Xeon).", "r²SCAN+rVV10 single point with band energies, 3 runs (12 atoms, spin-polarised): from 45 s (24 k-points, bands at 18 k-points) to 3.4 min (144 k-points, bands at 146 k-points) on 16 vCPUs (Intel Xeon), summing to 6.6 min.", "r²SCAN+rVV10+SOC single point with band energies (12 atoms, 24 k-points, bands at 18 k-points): 2.8 min on 16 vCPUs (Intel Xeon).", "Together these used 13 vCPU-hours."]}}